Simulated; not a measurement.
{"series": "Loss of CO from M(CO)5(SMe2) as a neutral molecule, in the gas", "what_changes": "the central atom, M", "about": "These values are gathered from the members' own records, and the series may have further members that aren't given here. A pair of members is compared in the methods that have both. The methods disagree on it if two put it in opposite orders, each by more than any stated margin, and it's otherwise too close to tell if one is within that margin. Signs are counted likewise. A percentage is null where the mean size is within the margin. Agreement between methods doesn't show that they're right.", "quantities": [{"quantity": "the reaction's enthalpy at 298 K, in kJ/mol", "methods_and_checks": ["Single points, in Gaussian bases, on PBE0-D3(BJ) structures, with shared vibrational and spin–orbit terms. CCSD(T) is in a triple-zeta basis, with MP2's correction to quadruple zeta. A member may never have been made. The check that follows covers only the members that are marked as within it. On 25 measured binding enthalpies of neutral ligands (mostly CO on transition metals, and amines and ethers on group 13), ωB97M-V is off by a mean of 13 kJ/mol (12%), and misses the marks that were set beforehand."], "members": [{"member": "Cr(CO)5(SMe2)", "note": "It's within the check. The DFT code warned of Cr(CO)5(SMe2) in CCSD(T) (failed full ci check), so that method's value is less sure. The DFT code warned of Cr(CO)4(SMe2) in CCSD(T) (failed full ci check), so that method's value is less sure.", "ωB97M-V": 144.1, "PBE0-D3(BJ)": 164.3, "r²SCAN-D4": 168.1, "ωB97M(2)": 164.8, "CCSD(T)": 154.7}, {"member": "Mo(CO)5(SMe2)", "note": "It's within the check.", "ωB97M-V": 144.2, "PBE0-D3(BJ)": 160.0, "r²SCAN-D4": 161.5, "ωB97M(2)": 155.0, "CCSD(T)": 147.2}, {"member": "W(CO)5(SMe2)", "note": "It's within the check.", "ωB97M-V": 169.0, "PBE0-D3(BJ)": 185.9, "r²SCAN-D4": 188.2, "ωB97M(2)": 180.0, "CCSD(T)": 168.3}], "agreement": {"margin": 4.0, "all methods": {"on_each_member's_sign": {"agree": 3, "disagree": 0}, "on_each_pair's_order": {"agree": 2, "disagree": 0, "too_close_to_tell": 1}}, "PBE0-D3(BJ) against ωB97M-V": {"on_each_member's_sign": {"agree": 3, "disagree": 0}, "on_each_pair's_order": {"agree": 2, "disagree": 0, "too_close_to_tell": 1}, "mean_difference": 17.6, "mean_absolute_difference_as_percent_of_the_mean_size": 11.6, "mean_absolute_difference_in_changes_between_members_as_percent_of_their_mean_size": 17.7}, "r²SCAN-D4 against ωB97M-V": {"on_each_member's_sign": {"agree": 3, "disagree": 0}, "on_each_pair's_order": {"agree": 2, "disagree": 0, "too_close_to_tell": 1}, "mean_difference": 20.2, "mean_absolute_difference_as_percent_of_the_mean_size": 13.2, "mean_absolute_difference_in_changes_between_members_as_percent_of_their_mean_size": 26.9}, "ωB97M(2) against ωB97M-V": {"on_each_member's_sign": {"agree": 3, "disagree": 0}, "on_each_pair's_order": {"agree": 2, "disagree": 0, "too_close_to_tell": 1}, "mean_difference": 14.2, "mean_absolute_difference_as_percent_of_the_mean_size": 9.3, "mean_absolute_difference_in_changes_between_members_as_percent_of_their_mean_size": 39.8}, "CCSD(T) against ωB97M-V": {"on_each_member's_sign": {"agree": 3, "disagree": 0}, "on_each_pair's_order": {"agree": 2, "disagree": 0, "too_close_to_tell": 1}, "mean_difference": 4.3, "mean_absolute_difference_as_percent_of_the_mean_size": 3.1, "mean_absolute_difference_in_changes_between_members_as_percent_of_their_mean_size": 45.4}}}, {"quantity": "the length of the bond that breaks, in Å", "methods_and_checks": ["Relaxed in PBE0-D3(BJ), in the DFT code. On 33 measured gas-phase bond lengths, PBE0-D3(BJ) is off by a mean of 0.009 Å (0.5%), and passes the marks that were set beforehand."], "members": [{"member": "Cr(CO)5(SMe2)", "PBE0-D3(BJ)": 1.888}, {"member": "Mo(CO)5(SMe2)", "PBE0-D3(BJ)": 2.047}, {"member": "W(CO)5(SMe2)", "PBE0-D3(BJ)": 2.042}]}]}